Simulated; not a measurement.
{"formula": "BaLaAuTeSe2", "space_group": "Cmcm", "property": "point defect", "of": {"defect": "F on Se's site"}, "method": {"name": "DD-RSH-CAM supercell at one k-point, with the atoms held where r²SCAN+rVV10 left them after a search in PBEsol, and corrected for its size", "program": "VASP 6.6.1, with our DFT code for the band gap and the permittivities, and pydefect 0.10.1 for the correction", "known_error": "Seventeen donors' levels were 0.19 eV from measured ones on average, but the six deeper than 0.1 eV were 0.4 off and the worst 1.7."}, "notes": ["Charges from +1 to −1 were calculated, in a supercell of 48 atoms whose images lie 9.8 Å apart. There, at one mean-value k-point, away from Γ, VASP relaxed eleven defect structures with PBEsol, and then, with r²SCAN+rVV10, the best at each charge that the defect held. A relaxation stops, often at its first step in the second functional, once it is predicted to gain under 4 meV more in the first or 8 meV in the second, and that gain is counted. One that runs out of steps may have up to 50 meV left. The size correction (after Kumagai and Oba) uses a static permittivity of 12.3 to 19.6 by axis.", "Only the nearest neighbours are listed, so longer bonds may be left out.", "The remaining notes are on the crystal's structure and ground state.", "The gap in r²SCAN+rVV10 is typically 20 to 30% too narrow, by our tests."], "caution": "Some of these results are doubtful; see the notes after them.", "structure": {"cell": {"a": 4.371, "b": 14.642, "c": 11.563}, "sites": [["Ba", "4c", 0, 0.2272, 0.25], ["La", "4a", 0, 0, 0], ["Au", "4c", 0, 0.5272, 0.25], ["Te", "4c", 0, 0.9084, 0.25], ["Se", "8f", 0, 0.3656, 0.5664]], "relaxed_in": "r²SCAN+rVV10", "starting_structure": "a calculated one from the Open Quantum Materials Database"}, "values": {"host_band_gap_eV": 1.92, "stable_charges": [1, -1], "transition_levels": [{"charges": "+1/-1", "above_valence_band_eV": 1.45, "below_conduction_band_eV": 0.48}]}, "ground_state": {"method": "r²SCAN+rVV10", "program": "our DFT code", "energy_above_hull_meV_per_atom": 62, "magnetic_order": "none"}, "notes_on_the_results": {"notes": ["VASP then ran DD-RSH-CAM on three of the defect's structures and on the perfect cell, with the atoms held. Those are the states that were stable in r²SCAN or might become so, and the hybrid hasn't tested any other charge. The valence-band top is the perfect cell's highest level, moved by r²SCAN's step from its k-point to the true top, and the gap of 1.9 eV is DD-RSH-CAM's by our DFT code. These values leave out spin–orbit coupling, which narrows the ground state's gap by 0.08 eV. DD-RSH-CAM's share of exact exchange falls from 100% at short range to 14% at long range, which is the inverse of the crystal's electronic permittivity, and is half way between at 0.4 Å. Where a band edge is made of d levels whose shell isn't full, DD-RSH-CAM's gap can be far too wide: by 1 to 3 eV in the monoxides from MnO to NiO (Liu et al., 2020, J. Phys.: Condens. Matter 32, 015502). In our tests it is 0.7 eV too wide in TiO₂, whose shell is empty, and in LiCoO₂, whose cobalt has no moment, it is 6.5 eV where HSE06 gives 4.2.", "As the Fermi level rises through the gap, the defect's charge goes from +1 to −1. (+1/−1) lies 1.45 eV above the valence-band top and 0.48 eV below the conduction-band bottom. It takes more than one electron at once (negative U), and there the charge 0 lies 0.23 eV higher.", "Counting from the valence-band top, the study from r²SCAN+rVV10's energies, in HSE06's gap of 1.8 eV, has (+1/−1) at 1.02 eV. That puts (+1/−1) 0.74 eV below HSE06's conduction-band bottom.", "At a charge of +1, it has 2 La at 2.40 Å, where Se had 1 Au at 2.64 Å, 2 La at 3.04 Å and 2 Ba at 3.34 Å (of which 2 Ba are now 4.09 to 4.21 Å away and 1 Au is now 3.16 Å away), and lies 1.0 Å off the site. At a charge of −1, it has 2 La at 2.44 to 2.47 Å and 1 Ba at 3.00 Å, where Se had 1 Au at 2.64 Å, 2 La at 3.04 Å and 2 Ba at 3.34 Å (of which 2 Ba are now 4.62 to 4.67 Å away and 1 Au is now 3.16 Å away), and lies 1.4 Å off the site.", "Much of the conduction-band bottom lies on La, whose 4f levels r²SCAN+rVV10 misplaces, so the defect's levels are less sure than usual."]}, "run_times": {"this_property": ["Our DFT code, r²SCAN DFPT permittivity and Born charges with their ground state (12 atoms, 80 k-points, further k-points of its own for the field's response): 63 s on 16 vCPUs (AMD EPYC).", "Our DFT code, RPA@r²SCAN dielectric matrix at one q-point with its ground state (12 atoms, 3 k-points, 1,544 empty bands, 150 eV screening cutoff): 46 s on 16 vCPUs (AMD EPYC).", "Our DFT code, DD-RSH-CAM single point (12 atoms, 48 k-points): 5.6 min on 16 vCPUs (Intel Xeon).", "Our DFT code, DD-RSH-CAM's screened stand-in single point with band energies (12 atoms, 48 k-points, bands at 1 k-point): 9.8 min on 16 vCPUs (Intel Xeon).", "Our DFT code, r²SCAN single point, 2 runs (12 atoms): 12 s (24 k-points) and 22 s (120 k-points) on 4 vCPUs (AMD EPYC).", "Our DFT code, r²SCAN single point with band energies (12 atoms, 24 k-points, bands at 57 k-points): 11 s on 16 vCPUs (AMD EPYC).", "Our DFT code, r²SCAN single point with band energies (12 atoms, 24 k-points, bands at 12 k-points): 21 s on 4 vCPUs (AMD EPYC).", "Our DFT code, HSE06 single point with band energies (12 atoms, 48 k-points, bands at 1 k-point): 3.9 min on 16 vCPUs (AMD EPYC).", "Our DFT code, r²SCAN single point with band energies (12 atoms, 81 k-points, bands at 4 k-points): 19 s on 4 vCPUs (AMD EPYC).", "Our DFT code, r²SCAN DFPT Γ-point phonons, permittivity and Born charges with their ground state (12 atoms, 80 k-points, further k-points of its own for the field's response): 1.8 min on 16 vCPUs (AMD EPYC).", "pydefect, finite-size charge corrections, 12 runs: 2 to 4 s each on 4 vCPUs, summing to 26 s.", "Its runs, timed or not, include those on the perfect crystal, and the semilocal search for the defect's structures."]}}